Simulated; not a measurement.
{"formula": "Y2MnIr4Ge3", "space_group": "P-4m2", "property": "altermagnetism and spin splitting", "method": {"name": "r²SCAN", "program": "dft", "known_error": "Its classing of a given order agreed with a second analysis for all 137 antiferromagnets in our tests, so it is as sure as the calculated order and structure."}, "notes": ["In the calculated order, spins are opposed in all of the Mn–Mn pairs at 4.13 Å and in none at 5.85 Å. The real crystal's pattern can be another.", "The values leave out spin–orbit coupling.", "The remaining notes are on the crystal's structure and ground state.", "r²SCAN can give a metal moments that are too large, or that the real one lacks, and can choose the wrong order."], "structure": {"cell": {"a": 4.133, "c": 10.348}, "sites": [["Y", "2g", 0, 0.5, 0.2557], ["Mn", "1a", 0, 0, 0], ["Ir", "1c", 0.5, 0.5, 0.5], ["Ir", "1d", 0, 0, 0.5], ["Ir", "2g", 0, 0.5, 0.865], ["Ge", "1b", 0.5, 0.5, 0], ["Ge", "2g", 0, 0.5, 0.6316]], "relaxed_in": "r²SCAN", "starting_structure": "a calculated one from the Alexandria database"}, "values": {"is_altermagnet": false, "largest_spin_moment_within_a_sphere_μB": 3.53}, "ground_state": {"method": "r²SCAN", "program": "dft", "energy_above_hull_meV_per_atom": 39, "magnetic_order": "antiferromagnetic"}, "notes_on_the_results": {"notes": ["It isn't an altermagnet, since a translation takes one spin's atoms to the other's, which makes the two spins' bands the same at every k-point. None of the orders that were searched is one."]}}